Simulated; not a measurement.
{"formula": "AgBi2VO6", "space_group": "R3", "property": "refractive index and optical absorption", "method": {"name": "r²SCAN by independent particles, moved to HSE06's gap, without excitons, local fields, phonons or spin–orbit coupling", "program": "dft", "known_error": "In our tests on 54 crystals with direct gaps over 1.2 eV, it missed the refractive index measured below the gap by 3% on average, while Abbe numbers were about a quarter too high, and absorption near the edge was often only half the measured."}, "notes": ["If p, d or f levels of Bi form a band edge, spin–orbit coupling mixes them, which can brighten a weak or forbidden transition, though not one that parity forbids.", "The onsets share the error of HSE06's gap. In our tests on 25 oxides of early transition metals to which it gave 2 to 4 eV, HSE06 missed the measured gap, mostly an edge of absorption, by 0.4 eV on average, and was usually too wide.", "Coordinates of k are in the reciprocal axes of the conventional cell.", "The remaining notes are on the crystal's structure and ground state.", "r²SCAN puts Cu's and Ag's filled d levels too high, so such a compound's gap is typically 0.8 to 1.5 eV too narrow, and can close.", "With spin–orbit coupling a gap in r²SCAN is usually too narrow, so it needn't be nearer the real one than the gap without."], "caution": "Some of these results are doubtful; see the notes after them.", "values": {"refractive_index_at_long_wavelengths": 2.56, "electronic_permittivity": 6.56, "refractive_index_at_589_nm": 2.81, "refractive_index_at_589_nm_by_polarisation": {"across c": 2.96, "along c": 2.51}, "birefringence_at_long_wavelengths": 0.291, "birefringence_at_589_nm": 0.449, "abbe_number": 5.4, "onset_of_direct_absorption_at_1_per_μm_eV": 2.77, "onset_above_band_gap_eV": 0.11, "onset_of_direct_absorption_at_10_per_μm_eV": 2.8, "direct_absorption_at_589_nm_per_μm": 0, "efficiency_of_an_ideal_solar_cell_0.5_μm_thick_by_direct_absorption_percent": 7.2}, "structure": {"cell": {"a": 5.808, "c": 14.346}, "sites": [["Ag", "3a", 0, 0, 0], ["Bi", "3a", 0, 0, 0.2533], ["Bi", "3a", 0, 0, 0.75], ["V", "3a", 0, 0, 0.4692], ["O", "9b", 0.0064, 0.7453, 0.3638], ["O", "9b", 0.0592, 0.2946, 0.5225]], "relaxed_in": "r²SCAN", "starting_structure": "a calculated one from the Alexandria database"}, "ground_state": {"method": "r²SCAN", "program": "dft", "energy_above_hull_meV_per_atom": 89, "magnetic_order": "none"}, "notes_on_the_results": {"notes": ["Every transition is moved up by 0.93 eV, which makes the least direct gap 2.77 eV, as in HSE06. The band gap in HSE06 is 2.66 eV, and without phonons nothing is absorbed between the two.", "The transition across r²SCAN's least direct gap, at a point near k = (0.31, −0.1, 1.04), is weak: its Kane energy 2|p|²/m is 0.36 eV, as a mean over polarisations (0.51 across c and 0.04 along c). No transition at that point up to 3.0 eV higher has a mean Kane energy of 1 eV. But absorption is strong just above that gap, so the transition across the least direct gap doesn't describe the edge.", "The polarisations' onsets lie close together: their spread, from where one reaches 1 per μm to where all do, is 0.02 eV.", "Up to 10 eV, the mean ε₂, smoothed by 0.1 eV, has peaks of 6.3 at 3.2 eV, 5.4 at 4.9 eV, 6.5 at 5.8 eV and 7.8 at 7.1 eV.", "Sunlight (AM1.5G) offers 4.4 mA/cm² above the band gap of 2.66 eV, of which a film 500 nm thick on a mirror, with no reflection at its front, absorbs 3.3 by direct transitions. With only the radiative loss of a perfect absorber with that gap, a film's efficiency would be 7.2%.", "Spin–orbit coupling, which is left out, narrows the least direct gap by 0.24 eV, and may move the onsets by as much. The Abbe number would be lower, with the edge so near to blue light.", "The remaining notes are on the crystal's structure and ground state.", "By learned potentials' estimate, a mixture with Bi₃VO₇ (from OQMD, space group P-1), which is large and not calculated here, lies about 6 meV per atom below the lowest calculated mixture of competing phases. That is too little for an estimate to count, so the energy above the hull may be too low. The estimate rests on a structure that a learned potential relaxed, and DFT didn't."]}, "run_times": {"this_property": ["HSE06 single point with band energies (10 atoms, 4×4×4 k-mesh, bands at 3 k-points): 25 s on 16 vCPUs (AMD EPYC).", "r²SCAN single point with independent-particle optics (10 atoms, 5×5×5 k-mesh, 85 bands, k·p interpolation between the k-points): 36 s on 4 vCPUs (AMD EPYC).", "r²SCAN single point with independent-particle optics (10 atoms, 5×5×5 k-mesh, 1 k-point for the optics, 20 empty bands): 18 s on 4 vCPUs (AMD EPYC).", "Together these used 10 vCPU-minutes."]}}